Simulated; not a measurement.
{"formula": "CaMgBr4", "space_group": "P2/m", "property": "spin–orbit splittings at the band edges", "method": {"name": "r²SCAN with spin–orbit coupling", "program": "dft", "known_error": "In our tests on 11 semiconductors with no atom heavier than tellurium, r²SCAN's split-off energies were typically 5% under the measured ones (in Carrier and Wei, arXiv:cond-mat/0403409), while its gaps are usually too narrow, and its spin splittings have had only one test against measurement (Sakano et al., arXiv:1205.3005)."}, "notes": ["The bands, and so the gap, were made self-consistent with spin–orbit coupling, with no atom moved.", "The crystal has an inversion, which with time reversal keeps every level twofold, so no band's spins are split.", "The remaining notes are on the crystal's structure and ground state.", "The gap of a halide in r²SCAN+rVV10 is typically 25 to 35% too narrow, by our tests."], "caution": "Some of these results are doubtful; see the notes after them.", "values": {"r²SCAN_gap_without_the_coupling_eV": 4.76, "r²SCAN_gap_with_the_coupling_eV": 4.65, "valence_top_at": "Γ", "conduction_bottom_at": "Γ", "valence_spin_splitting_meV": 0, "valence_spin_splitting_coefficient_α_eV_Å": 0, "conduction_spin_splitting_meV": 0, "conduction_spin_splitting_coefficient_α_eV_Å": 0}, "structure": {"cell": {"a": 7.014, "b": 4.012, "c": 6.68, "beta": 109.88}, "sites": [["Ca", "1a", 0, 0, 0], ["Mg", "1e", 0.5, 0.5, 0], ["Br", "2m", 0.2722, 0, 0.7596], ["Br", "2n", 0.2683, 0.5, 0.246]], "relaxed_in": "r²SCAN+rVV10", "starting_structure": "a calculated one from the Alexandria database"}, "ground_state": {"method": "r²SCAN+rVV10", "program": "dft", "energy_above_hull_meV_per_atom": 19, "magnetic_order": "none"}, "notes_on_the_results": {"notes": ["Without the coupling, the valence edge at Γ has three levels within 291 meV. With it, the second pair of levels there lies 210 meV lower than the first, and the third 549 meV lower. The closest fit to one threefold level has a split-off energy of 395 meV. That doesn't count as a value, since without the coupling another level lies only 231 meV beyond them, and may be among those pairs.", "Without the coupling, the conduction edge isn't a threefold level that lies clear of the other bands, so it gets no split-off energy."]}, "run_times": {"this_property": ["r²SCAN single point, 2 runs (6 atoms): 8 s (54 k-points) and 12 s (240 k-points) on 4 vCPUs (Intel Xeon).", "r²SCAN single point with band energies, 2 runs (6 atoms, 54 k-points): 10 s (bands at 5 k-points) and 19 s (bands at 129 k-points) on 4 vCPUs (Intel Xeon).", "r²SCAN+SOC single point with band energies (6 atoms, 54 k-points, with a search for the band edges over many further k-points): 6 s on 16 vCPUs (Intel Xeon).", "Together these used 4.9 vCPU-minutes."]}}